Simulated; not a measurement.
{"formula": "In3GaP4", "space_group": "P-43m", "property": "core-level shift in X-ray photoemission", "of": {"line": "Ga 2p", "reference": "gallium, in space group 64"}, "method": {"name": "r²SCAN without spin–orbit coupling, with a core electron taken out of one atom in a supercell of 32 atoms, and the valence electrons relaxed (ΔSCF). Our own script subtracts the reference crystal's result", "program": "VASP 6.6.1, with our DFT code and pydefect 0.10.1 for a charged supercell's images", "known_error": "In our tests on 31 lines of mostly covalent crystals with a gap and no oxygen or halogen, it missed the measured shifts by 0.3 eV on average, usually too high, and by about 0.9 in diamond, AlN and ZnS, while in ionic oxides most shifts were about 1 eV too high."}, "notes": ["The hole leaves the supercell charged. The screening part includes a correction of +0.23 eV for its periodic images, with the electrons' permittivity of 9.7 that our DFT code gives in r²SCAN.", "Counted from the valence band's top, as the known error's measurements of such crystals are too, a shift tells as much of that top as of the atom's charge. Counted from the Fermi level, as most spectra are, the line would lie higher by up to that top's real distance from the conduction band. The top is r²SCAN's, whose error differs between kinds of state, so a small shift between two crystals with unlike tops may be the functional's.", "A positive shift is a higher binding energy than the reference's. The initial-state part is from the level's depth in the ground state, and the screening part is positive where the hole is screened less well than in the reference. Satellites, vibrations and surfaces are left out.", "The level's depth is from the crystal's own cell, and the screening part from two runs of the supercell with the same settings, with the hole and without. There the hole's atom is a species of its own, and the others may have softer PAW files.", "The reference was calculated at its measured structure.", "The remaining notes are on the crystal's structure and ground state.", "The gap in r²SCAN is typically 20 to 30% too narrow, by our tests."], "structure": {"cell": {"a": 5.792}, "sites": [["In", "3c", 0, 0.5, 0.5], ["Ga", "1a", 0, 0, 0], ["P", "4e", 0.2388, 0.2388, 0.2388]], "relaxed_in": "r²SCAN", "starting_structure": "a calculated one from the Alexandria database"}, "values": {"binding_energy_from_the_valence_band_top_eV": 1116.53, "binding_energy_shift_eV": 0.13, "initial_state_part_eV": -0.55, "screening_part_eV": 0.68, "counted_from": "the valence band's top", "reference_counted_from": "the Fermi level"}, "ground_state": {"method": "r²SCAN", "program": "our DFT code", "energy_above_hull_meV_per_atom": 19, "magnetic_order": "none"}, "run_times": {"this_property": ["Our DFT code, r²SCAN DFPT permittivity and Born charges with their ground state (8 atoms, 5×5×5 k-mesh, 8×8×8 k-mesh for the density and further k-points of its own for the field's response): 47 s on 4 vCPUs (AMD EPYC).", "pydefect, image-charge correction: 2 s on 4 vCPUs (AMD EPYC).", "Its runs, timed or not, include those on its reference."]}}